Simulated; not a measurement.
{"formula": "YZn3As3", "space_group": "P6_3/mmc", "property": "electric field gradients and quadrupole couplings", "method": {"name": "r²SCAN", "program": "dft", "known_error": "In our tests on 74 crystals, 83 quadrupole couplings of various elements lay typically 10% from the measured ones, and within 25% four times in five, though small ones can be far off."}, "notes": ["The gradients are for atoms at rest. Vzz is the tensor's principal value of largest size. A coupling is the size of eQVzz/h, for the isotope's tabulated quadrupole moment Q (Stone, IAEA, INDC(NDS)-0833, 2021). A site's number counts its element's sites in the structure's order."], "caution": "The crystal's structure or ground state is in some doubt; see the notes after the results.", "structure": {"cell": {"a": 4.11, "c": 20.412}, "sites": [["Y", "2a", 0, 0, 0], ["Zn", "2c", "1/3", "2/3", 0.25], ["Zn", "4f", "1/3", "2/3", 0.6283], ["As", "2d", "1/3", "2/3", 0.75], ["As", "4f", "1/3", "2/3", 0.0841]], "relaxed_in": "r²SCAN", "starting_structure": "a calculated one, made by putting other elements into a structure from the Materials Project or the Crystallography Open Database and relaxing it with the learned potential PET-OMat"}, "values": {"sites": {"Y": {"Vzz_1e21_V_per_m2": 1.88, "asymmetry": 0.0}, "Zn1": {"Vzz_1e21_V_per_m2": 14.4, "asymmetry": 0.0, "isotope": "67Zn", "quadrupole_coupling_size_MHz": 42.5, "highest_NQR_line_MHz": 12.7}, "Zn2": {"Vzz_1e21_V_per_m2": -0.75, "asymmetry": 0.0, "isotope": "67Zn", "quadrupole_coupling_size_MHz": 2.22, "highest_NQR_line_MHz": 0.665}, "As1": {"Vzz_1e21_V_per_m2": 8.38, "asymmetry": 0.0, "Vzz_axis": "along c (towards a neighbouring Zn)", "isotope": "75As", "quadrupole_coupling_size_MHz": 63.0, "highest_NQR_line_MHz": 31.5}, "As2": {"Vzz_1e21_V_per_m2": -5.43, "asymmetry": 0.0, "Vzz_axis": "along c", "isotope": "75As", "quadrupole_coupling_size_MHz": 40.8, "highest_NQR_line_MHz": 20.4}}}, "ground_state": {"method": "r²SCAN", "program": "dft", "energy_above_hull_meV_per_atom": 0, "magnetic_order": "none"}, "notes_on_the_results": {"notes": ["By Löwdin's projections, As1's p orbital along the axis of Vzz holds 1.54 electrons, and the two across it 1.58 each on average; As2's p orbital along the axis of Vzz holds 1.52 electrons, and the two across it 1.46 each on average. These counts move charge from anions to cations, so they compare only between sites with like neighbours, and to about 0.03 electron. In our tests an imbalance of under 0.2 electron followed the gradient poorly.", "The remaining notes are on the crystal's structure and ground state.", "Only estimates put some other structures of this formula higher, so one may still be lower. They rest partly on a stored DFT result in the DFT code's r²SCAN+rVV10, shifted by a fit to the scale of the DFT code's r²SCAN, and partly on a structure that a learned potential relaxed, and DFT didn't.", "In r²SCAN, a gap as narrow as this crystal's is often half the real one, or less."]}, "run_times": {"this_property": ["r²SCAN single point with electric field gradients (14 atoms, 162 k-points): 17 s on 4 vCPUs (AMD EPYC).", "r²SCAN single point (14 atoms, 162 k-points): 29 s on 4 vCPUs (AMD EPYC).", "Together these used 3.1 vCPU-minutes."]}}